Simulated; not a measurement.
{"formula": "C16H24AgKN4O12", "space_group": "I4/m", "property": "phonon spectrum", "method": {"name": "harmonic phonons by finite displacements in r²SCAN+rVV10", "program": "The DFT code for the forces and phonopy 4.13 for the interpolation, with our own scripts for the force constants and sums", "known_error": "In our tests of r²SCAN on insulators without moments, the highest optical frequency at Γ, without any longitudinal shift, was typically 1.3% from the measured one (91 crystals) and the entropy at 298 K 1.2% (62), with nine in ten within about 6 and 4%, but one soft polar mode was 30% too low."}, "notes": ["The force constants are from frozen waves at 4 distinct wavevectors, on a superlattice that is at least 16 Å across.", "The LO–TO splitting is from Born charges and ε∞ found by perturbation theory with r²SCAN.", "The optical frequencies at Γ are without the shift of the longitudinal modes.", "The sums over the modes are given whether or not the crystal survives to each temperature, and leave out anharmonicity and thermal expansion.", "An instability between the calculated wavevectors could be missed, as could a weak one to a uniform strain.", "The Debye temperature is that of a Debye spectrum with the same mean frequency, and can lie far from the usual one, which rests on the sound waves.", "Wavevectors q are in the reciprocal axes of the conventional cell. After ≡ comes the shortest equivalent one.", "The remaining notes are on the crystal's structure and ground state.", "r²SCAN+rVV10 puts Cu's and Ag's filled d levels too high, so such a compound's gap is typically 0.6 to 1.1 eV too narrow, and can close."], "caution": "Some of these results are doubtful; see the notes after them.", "values": {"has_imaginary_modes": null, "highest_frequency_cm-1": 3587, "optical_frequencies_at_gamma_cm-1": [42, 42, 47, 64, 77, 77, 80, 80, 82, 82, 91, 91, 91, 96, 98, 99, 103, 103, 105, 106, 106, 118, 126, 146, 146, 153, 156, 158, 160, 160, 161, 166, 168, 197, 198, 198, 200, 200, 210, 228, 231, 242, 259, 259, 304, 331, 331, 458, 473, 476, 476, 523, 523, 526, 526, 542, 547, 547, 550, 552, 558, 558, 563, 565, 571, 571, 574, 576, 576, 578, 581, 666, 673, 674, 674, 674, 674, 674, 679, 708, 711, 711, 721, 824, 825, 825, 826, 915, 925, 929, 929, 997, 999, 999, 1001, 1009, 1009, 1019, 1019, 1028, 1028, 1029, 1031, 1155, 1155, 1160, 1165, 1233, 1236, 1236, 1238, 1260, 1260, 1260, 1261, 1276, 1276, 1281, 1283, 1299, 1299, 1299, 1303, 1370, 1380, 1380, 1385, 1408, 1420, 1420, 1424, 1426, 1431, 1431, 1434, 1622, 1636, 1636, 1661, 1698, 1698, 1701, 1714, 1735, 1739, 1739, 1761, 3060, 3060, 3060, 3061, 3061, 3061, 3062, 3062, 3102, 3103, 3103, 3103, 3113, 3113, 3113, 3113, 3546, 3548, 3549, 3549, 3550, 3551, 3551, 3551], "highest_longitudinal_frequency_at_gamma_cm-1": 3587, "frequencies_at_zone_boundary_cm-1": {"q = (1/2, 1/2, 0)": [22, 28, 42, 45, 51, 61, 64, 64, 67, 73, 78, 81, 82, 86, 89, 93, 94, 96, 98, 98, 108, 109, 110, 111, 124, 129, 145, 145, 149, 151, 157, 161, 163, 166, 167, 172, 183, 195, 196, 200, 205, 207, 231, 231, 242, 257, 274, 304, 330, 333, 458, 473, 477, 477, 522, 524, 526, 526, 546, 546, 548, 548, 554, 555, 561, 561, 569, 570, 570, 573, 574, 577, 579, 580, 666, 673, 673, 674, 674, 675, 676, 678, 705, 714, 720, 728, 822, 823, 826, 830, 915, 925, 929, 930, 998, 999, 999, 1000, 1007, 1010, 1019, 1020, 1028, 1028, 1030, 1031, 1155, 1158, 1159, 1164, 1233, 1235, 1237, 1240, 1259, 1259, 1262, 1262, 1270, 1277, 1280, 1288, 1297, 1299, 1302, 1302, 1372, 1378, 1386, 1386, 1410, 1416, 1421, 1424, 1426, 1429, 1435, 1436, 1623, 1634, 1640, 1658, 1698, 1702, 1702, 1713, 1727, 1732, 1744, 1778, 3060, 3060, 3060, 3060, 3061, 3061, 3062, 3062, 3102, 3103, 3103, 3103, 3113, 3113, 3113, 3113, 3546, 3546, 3550, 3550, 3551, 3552, 3552, 3556], "q = (0, 0, 1) ≡ (1, 0, 0)": [31, 31, 42, 55, 55, 55, 56, 60, 63, 63, 78, 78, 85, 90, 92, 94, 96, 96, 99, 99, 102, 102, 117, 117, 120, 145, 146, 146, 146, 156, 157, 157, 157, 158, 167, 174, 186, 186, 195, 201, 201, 208, 230, 233, 242, 270, 270, 303, 331, 331, 458, 474, 474, 480, 523, 523, 524, 528, 546, 546, 547, 548, 554, 557, 560, 560, 570, 570, 570, 573, 575, 576, 576, 582, 667, 673, 673, 673, 674, 674, 675, 680, 703, 717, 717, 726, 822, 823, 823, 834, 916, 925, 929, 929, 999, 999, 999, 999, 1008, 1008, 1019, 1021, 1028, 1028, 1029, 1031, 1156, 1160, 1160, 1161, 1233, 1233, 1238, 1241, 1257, 1260, 1263, 1263, 1270, 1270, 1282, 1290, 1298, 1301, 1301, 1303, 1375, 1380, 1380, 1386, 1414, 1416, 1416, 1425, 1428, 1431, 1431, 1438, 1625, 1637, 1637, 1655, 1700, 1700, 1702, 1711, 1731, 1731, 1732, 1797, 3059, 3060, 3060, 3060, 3061, 3061, 3062, 3062, 3102, 3103, 3103, 3103, 3113, 3113, 3113, 3113, 3546, 3546, 3547, 3550, 3550, 3550, 3553, 3564], "q = (1/2, 0, 1/2)": [37, 47, 49, 59, 61, 68, 71, 73, 75, 75, 86, 88, 88, 92, 92, 98, 100, 101, 101, 109, 110, 110, 118, 122, 127, 130, 132, 136, 138, 142, 148, 151, 154, 162, 162, 166, 171, 175, 193, 206, 222, 241, 243, 244, 251, 256, 264, 303, 327, 327, 449, 469, 469, 470, 526, 527, 527, 528, 543, 549, 550, 552, 555, 558, 564, 564, 565, 566, 569, 571, 571, 574, 575, 576, 669, 675, 675, 675, 676, 677, 678, 682, 706, 714, 717, 722, 823, 824, 827, 827, 915, 925, 929, 930, 999, 999, 1000, 1000, 1007, 1008, 1018, 1019, 1028, 1028, 1030, 1031, 1157, 1157, 1160, 1161, 1235, 1235, 1238, 1238, 1258, 1259, 1259, 1261, 1278, 1281, 1287, 1291, 1299, 1300, 1300, 1304, 1374, 1382, 1384, 1388, 1415, 1415, 1418, 1420, 1429, 1430, 1433, 1433, 1630, 1645, 1649, 1676, 1708, 1709, 1714, 1719, 1720, 1721, 1739, 1767, 3060, 3060, 3060, 3060, 3062, 3062, 3062, 3062, 3103, 3103, 3103, 3103, 3113, 3113, 3113, 3113, 3544, 3544, 3546, 3546, 3556, 3558, 3560, 3575]}, "dispersion_cm-1": {"(ζ, 0, 0)": {"ζ = 0": [0, 0, 0, 42, 42, 47, 64, 77, 77, 80, 82, 82, 84, 91, 91, 95, 96, 98, 99, "…", 3548, 3549, 3550, 3551, 3551, 3551, 3555], "ζ = 1/2*": [5, 28, 33, 48, 52, 53, 60, 68, 69, 73, 80, 83, 83, 90, 90, "…", 3548, 3549, 3552, 3554, 3559], "ζ = 1": [31, 31, 42, 55, 55, 55, 56, 60, 63, 63, 78, 78, 85, 90, 92, 94, 96, 96, 99, 99, 102, "…", 3547, 3550, 3550, 3550, 3553, 3564]}, "(ζ, ζ, 0)": {"ζ = 0": [0, 0, 0, 42, 42, 47, 64, 77, 77, 80, 82, 82, 84, 91, 91, 95, 96, 98, 99, "…", 3548, 3549, 3550, 3551, 3551, 3551, 3555], "ζ = 1/4*": [4, 26, 37, 43, 45, 49, 62, 72, 74, 75, 81, 82, 83, 87, 89, "…", 3550, 3551, 3551, 3553, 3556], "ζ = 1/2": [22, 28, 42, 45, 51, 61, 64, 64, 67, 73, 78, 81, 82, 86, 89, "…", 3550, 3551, 3552, 3552, 3556]}, "(0, 0, ζ)": {"ζ = 0": [0, 0, 0, 42, 42, 47, 64, 77, 77, 80, 80, 82, 88, 91, 91, 91, 98, 99, 103, 103, 105, 105, "…", 3548, 3549, 3549, 3550, 3551, 3551, 3587], "ζ = 1/2*": [30, 30, 54, 62, 62, 70, 70, 72, 73, 81, 85, 85, 85, 89, 99, 101, 101, 101, 106, 109, 109, "…", 3546, 3548, 3554, 3559, 3559, 3579], "ζ = 1": [31, 31, 42, 55, 55, 55, 56, 60, 63, 63, 78, 78, 85, 90, 92, 94, 96, 96, 99, 99, 102, "…", 3547, 3550, 3550, 3550, 3553, 3564]}}, "density_of_states": {"bin_width_cm-1": 200, "percent_of_modes": [22, 6, 14, 7, 7, 7, 11, 5, 7, 0, 0, 0, 0, 0, 0, 9, 0, 5]}, "mean_frequency_cm-1": 1078, "mean_frequency_by_element_cm-1": {"K": 81, "Ag": 212, "C": 887, "O": 428, "N": 762, "H": 1660}, "debye_temperature_of_the_mean_frequency_K": 2068, "widest_gap_cm-1": 1262, "branch_groups": [{"branches": 47, "range_cm-1": [0, 274], "kinetic_energy_percent": {"O": 50, "C": 23, "H": 10}}, {"branches": 1, "range_cm-1": [303, 304], "kinetic_energy_percent": {"N": 69, "C": 14, "O": 11}}, {"branches": 2, "range_cm-1": [327, 334], "kinetic_energy_percent": {"N": 34, "Ag": 33, "O": 18, "C": 11}}, {"branches": 1, "range_cm-1": [449, 458], "kinetic_energy_percent": {"O": 57, "C": 27}}, {"branches": 3, "range_cm-1": [469, 480], "kinetic_energy_percent": {"O": 53, "C": 28}}, {"branches": 4, "range_cm-1": [522, 529], "kinetic_energy_percent": {"H": 92}}, {"branches": 16, "range_cm-1": [542, 582], "kinetic_energy_percent": {"H": 48, "C": 31, "O": 14}}, {"branches": 8, "range_cm-1": [666, 686], "kinetic_energy_percent": {"C": 53, "O": 36}}, {"branches": 4, "range_cm-1": [703, 730], "kinetic_energy_percent": {"H": 92}}, {"branches": 4, "range_cm-1": [822, 834], "kinetic_energy_percent": {"H": 55, "C": 38}}, {"branches": 1, "range_cm-1": [915, 916], "kinetic_energy_percent": {"C": 53, "N": 39}}, {"branches": 3, "range_cm-1": [925, 930], "kinetic_energy_percent": {"C": 53, "N": 39}}, {"branches": 4, "range_cm-1": [997, 1001], "kinetic_energy_percent": {"C": 63, "H": 34}}, {"branches": 2, "range_cm-1": [1007, 1010], "kinetic_energy_percent": {"C": 48, "N": 25, "H": 16, "O": 10}}, {"branches": 2, "range_cm-1": [1018, 1021], "kinetic_energy_percent": {"C": 50, "N": 25, "H": 15, "O": 10}}, {"branches": 4, "range_cm-1": [1028, 1031], "kinetic_energy_percent": {"C": 54, "H": 44}}, {"branches": 4, "range_cm-1": [1155, 1165], "kinetic_energy_percent": {"H": 79, "C": 19}}, {"branches": 4, "range_cm-1": [1233, 1241], "kinetic_energy_percent": {"H": 86, "C": 13}}, {"branches": 4, "range_cm-1": [1257, 1263], "kinetic_energy_percent": {"H": 51, "C": 42}}, {"branches": 8, "range_cm-1": [1270, 1310], "kinetic_energy_percent": {"C": 39, "H": 35, "N": 23}}, {"branches": 4, "range_cm-1": [1370, 1388], "kinetic_energy_percent": {"C": 59, "N": 31}}, {"branches": 8, "range_cm-1": [1408, 1438], "kinetic_energy_percent": {"H": 89}}, {"branches": 11, "range_cm-1": [1622, 1744], "kinetic_energy_percent": {"C": 43, "H": 34, "O": 23}}, {"branches": 1, "range_cm-1": [1761, 1797], "kinetic_energy_percent": {"C": 65, "O": 28}}, {"branches": 8, "range_cm-1": [3059, 3062], "kinetic_energy_percent": {"H": 95}}, {"branches": 4, "range_cm-1": [3102, 3103], "kinetic_energy_percent": {"H": 91}}, {"branches": 4, "range_cm-1": [3113, 3113], "kinetic_energy_percent": {"H": 91}}, {"branches": 8, "range_cm-1": [3544, 3587], "kinetic_energy_percent": {"H": 94}}], "zero_point_energy_meV_per_atom": 200.5, "vibrational_free_energy_meV_per_atom": {"50 K": 200, "100 K": 199, "200 K": 192, "298 K": 181, "600 K": 126, "1000 K": 15}, "vibrational_entropy_J_per_K_mol_atoms": {"50 K": 1.6, "100 K": 4.4, "200 K": 8.9, "298 K": 12.6, "600 K": 21.9, "1000 K": 31.0}, "isochoric_heat_capacity_J_per_K_mol_atoms": {"50 K": 2.8, "100 K": 5.2, "200 K": 8.1, "298 K": 10.6, "600 K": 16.1, "1000 K": 19.7}, "isochoric_specific_heat_at_298_K_J_per_g_K": 1.0, "mean_on_site_force_constant_N_per_m": {"K": 16, "Ag": 436, "C": 830, "O": 480, "N": 653, "H": 240}, "rms_displacement_along_one_axis_at_298_K_Å": null, "rms_displacement_along_one_axis_at_0_K_Å": null, "rms_displacement_by_axis_at_298_K_Å": null}, "structure": {"cell": {"a": 11.242, "c": 8.331}, "sites": [["K", "2a", 0, 0, 0], ["Ag", "2b", 0, 0, 0.5], ["C", "16i", 0.0877, 0.2288, 0.3638], ["C", "16i", 0.1335, 0.3506, 0.4085], ["O", "8h", 0.1445, 0.3568, 0], ["O", "16i", 0.0735, 0.1898, 0.2275], ["N", "8h", 0.3337, 0.5641, 0], ["H", "16i", 0.0737, 0.4175, 0.3586], ["H", "16i", 0.1211, 0.3064, 0.0898], ["H", "16i", 0.1362, 0.7213, 0.1446]], "relaxed_in": "r²SCAN+rVV10", "starting_structure": "a measured one from the Crystallography Open Database"}, "ground_state": {"method": "r²SCAN+rVV10", "program": "dft", "energy_above_hull_meV_per_atom": 162, "magnetic_order": "none"}, "notes_on_the_results": {"notes": ["No mode is imaginary at the wavevectors that were calculated. Between them the interpolation dips to 10i cm⁻¹ in a few modes, which is probably its own error. The interpolation dips at q = (1/8, 1/8, 0) too, where there is no direct result.", "The mode of 22 cm⁻¹ at q = (1/2, 1/2, 0) is within the calculation's noise of zero, and so might be imaginary.", "The zone's boundary is listed only where a wave doubles the cell. The softest mode there has 43% of its kinetic energy on C, 41% on O and 10% on N, and moves the atoms mostly along c.", "The displacements are unsettled and may be far off, and the sums at 50 to 200 K are less sure than the rest, since they rest on the longest waves, which the interpolation makes too soft.", "The dispersion's lines are in the reciprocal axes of the conventional cell, and run from Γ up to the wave that doubles the primitive cell. A point with * is interpolated, which is least sure for the lowest branches, and can make a real mode imaginary. At ζ = 0 the longitudinal modes have their shift for that direction. Here the interpolation may well make the lowest modes too soft. Only the lowest and the highest modes are listed, and … stands for the rest.", "The remaining notes are on the crystal's structure and ground state.", "Its volume ends 6% smaller than in the measured structure from which it began. The calculation leaves out thermal and zero-point expansion."]}, "run_times": {"this_property": ["r²SCAN+rVV10 single point, 209 runs: from 13 s (58 atoms, 4×4×4 k-mesh) to 65 s (116 atoms, 32 k-points) on 16 vCPUs (AMD EPYC), summing to 2.3 h.", "r²SCAN DFPT permittivity and Born charges with their ground state (58 atoms, 32 k-points, further k-points of its own for the field's response): 23 s on 16 vCPUs (AMD EPYC).", "phonopy, phonon spectrum and thermal properties from given force constants (58 atoms): 44 s on 4 vCPUs (AMD EPYC).", "phonopy, phonon density of states from given force constants (58 atoms): 17 s on 4 vCPUs (AMD EPYC).", "phonopy, phonon dispersion from given force constants (58 atoms): 4 s on 4 vCPUs (AMD EPYC).", "Together these used 37 vCPU-hours."]}}